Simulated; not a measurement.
{"series": "A free film of monoclinic (P2₁/c) HfO2 with (111) faces, 5 layers of cations thick, at its crystal's own lattice, with n × (H2O taken up) on each face of the cell", "what_changes": "the number n", "about": "These values are gathered from the members' own records, and the series may have further members that aren't given here. A pair of members is compared in the methods that have both. The methods disagree on it if two put it in opposite orders, each by more than any stated margin, and it's otherwise too close to tell if one is within that margin. Signs are counted likewise. A percentage is null where the mean size is within the margin. Agreement between methods doesn't show that they're right.", "quantities": [{"quantity": "the mean surface energy of its two faces, against free H2O at 0 K, in J/m²", "methods_and_checks": ["Single points, in VASP unless another code is named, on r²SCAN+rVV10 structures that the learned potential PET-MAD searched, at 0 K with static nuclei. One-shot HSE06 is HSE06's energy and levels on r²SCAN+rVV10's orbitals, without self-consistency. r²SCAN+rVV10's adsorption energies of water, with no vibrations, against 10 heats measured on oxides' powders: 39% off on average (our mark is 25%), and 10 are too large in size; the changes between them are 59% off (mark 50%), and 26 of 33 go the right way. This missed our marks. r²SCAN+rVV10's adsorption energies of water and ammonia, with no vibrations, against 6 from thermal desorption off single faces of TiO2 and MgO: 24% off on average (our mark is 25%), and 5 are too large in size; the changes between them are 40% off (mark 50%), and 6 of 6 go the right way. This met our marks. r²SCAN+rVV10's surface energies with water, against 7 measured on powders: 62% off on average (our mark is 25%), and 0 are too large in size; the changes between them are 92% off (mark 50%), and 13 of 17 go the right way. This missed our marks. A search with twice the effort, from another seed, found a lower form, by over 0.02 J/m², in 3 of 34 films with an ending or moved ions that keep their phase. The largest gain was 0.09 J/m², or 8% of their mean surface energy. The records give the forms so found, but a film with no such start may have missed as much."], "members": [{"member": "n = 1", "r²SCAN+rVV10": 1.105, "r²SCAN": 0.909, "PBEsol": 0.833, "LDA": 0.939, "one-shot HSE06": 0.836}, {"member": "n = 2", "r²SCAN+rVV10": 0.517, "r²SCAN": 0.376, "PBEsol": 0.296, "LDA": 0.252, "one-shot HSE06": 0.372}, {"member": "n = 3", "r²SCAN+rVV10": 0.127, "r²SCAN": 0.038, "PBEsol": -0.028, "LDA": -0.211, "one-shot HSE06": 0.095}, {"member": "n = 4", "r²SCAN+rVV10": -0.156, "r²SCAN": -0.191, "PBEsol": -0.238, "LDA": -0.533, "one-shot HSE06": -0.064}, {"member": "n = 5", "note": "Some of its molecules are on no cation, and its levels depend on how those are turned, so they aren't compared.", "r²SCAN+rVV10": -0.436, "r²SCAN": -0.437, "PBEsol": -0.538, "LDA": -0.967, "one-shot HSE06": -0.282}, {"member": "n = 6", "note": "It lies on another cut of the crystal than the one that breaks the fewest bonds, on which it ended higher or left its phase. Its cut leaves part of a rumpled layer on each face, so each of its layers here joins parts of two. Like films may lie on either cut, and a difference between them can be mainly due to that. The bare film that its change counts from lies on another cut of the crystal, so that change includes rearranging the film from one cut to the other. Some of its molecules are on no cation, and its levels depend on how those are turned, so they aren't compared.", "r²SCAN+rVV10": -0.738, "r²SCAN": -0.7, "PBEsol": -0.795, "LDA": -1.348, "one-shot HSE06": -0.475}], "agreement": {"margin": 0.02, "all methods": {"on_each_member's_sign": {"agree": 5, "disagree": 1}, "on_each_pair's_order": {"agree": 15, "disagree": 0}}, "r²SCAN against r²SCAN+rVV10": {"on_each_member's_sign": {"agree": 6, "disagree": 0}, "on_each_pair's_order": {"agree": 15, "disagree": 0}, "mean_difference": -0.0707, "mean_absolute_difference_as_percent_of_the_mean_size": 16.2, "mean_absolute_difference_in_changes_between_members_as_percent_of_their_mean_size": 13.3}, "PBEsol against r²SCAN+rVV10": {"on_each_member's_sign": {"agree": 5, "disagree": 1}, "on_each_pair's_order": {"agree": 15, "disagree": 0}, "mean_difference": -0.148, "mean_absolute_difference_as_percent_of_the_mean_size": 28.9, "mean_absolute_difference_in_changes_between_members_as_percent_of_their_mean_size": 12.5}, "LDA against r²SCAN+rVV10": {"on_each_member's_sign": {"agree": 5, "disagree": 1}, "on_each_pair's_order": {"agree": 15, "disagree": 0}, "mean_difference": -0.381, "mean_absolute_difference_as_percent_of_the_mean_size": 74.3, "mean_absolute_difference_in_changes_between_members_as_percent_of_their_mean_size": 24.7}, "one-shot HSE06 against r²SCAN+rVV10": {"on_each_member's_sign": {"agree": 6, "disagree": 0}, "on_each_pair's_order": {"agree": 15, "disagree": 0}, "mean_difference": 0.0105, "mean_absolute_difference_as_percent_of_the_mean_size": 31.0, "mean_absolute_difference_in_changes_between_members_as_percent_of_their_mean_size": 29.8}}}, {"quantity": "the film's energy over the compound's usual crystal, against free H2O at 0 K, in meV per cation", "methods_and_checks": ["Single points, in VASP unless another code is named, on r²SCAN+rVV10 structures that the learned potential PET-MAD searched, at 0 K with static nuclei. One-shot HSE06 is HSE06's energy and levels on r²SCAN+rVV10's orbitals, without self-consistency. r²SCAN+rVV10's adsorption energies of water, with no vibrations, against 10 heats measured on oxides' powders: 39% off on average (our mark is 25%), and 10 are too large in size; the changes between them are 59% off (mark 50%), and 26 of 33 go the right way. This missed our marks. r²SCAN+rVV10's adsorption energies of water and ammonia, with no vibrations, against 6 from thermal desorption off single faces of TiO2 and MgO: 24% off on average (our mark is 25%), and 5 are too large in size; the changes between them are 40% off (mark 50%), and 6 of 6 go the right way. This met our marks. r²SCAN+rVV10's surface energies with water, against 7 measured on powders: 62% off on average (our mark is 25%), and 0 are too large in size; the changes between them are 92% off (mark 50%), and 13 of 17 go the right way. This missed our marks. A search with twice the effort, from another seed, found a lower form, by over 0.02 J/m², in 3 of 34 films with an ending or moved ions that keep their phase. The largest gain was 0.09 J/m², or 8% of their mean surface energy. The records give the forms so found, but a film with no such start may have missed as much."], "members": [{"member": "n = 1", "r²SCAN+rVV10": 335.1, "r²SCAN": 275.6, "PBEsol": 252.7, "LDA": 284.7, "one-shot HSE06": 253.5}, {"member": "n = 2", "r²SCAN+rVV10": 156.8, "r²SCAN": 114.2, "PBEsol": 89.9, "LDA": 76.4, "one-shot HSE06": 112.9}, {"member": "n = 3", "r²SCAN+rVV10": 38.4, "r²SCAN": 11.6, "PBEsol": -8.4, "LDA": -63.9, "one-shot HSE06": 28.8}, {"member": "n = 4", "r²SCAN+rVV10": -47.2, "r²SCAN": -57.9, "PBEsol": -72.3, "LDA": -161.8, "one-shot HSE06": -19.5}, {"member": "n = 5", "note": "Some of its molecules are on no cation, and its levels depend on how those are turned, so they aren't compared.", "r²SCAN+rVV10": -132.3, "r²SCAN": -132.5, "PBEsol": -163.2, "LDA": -293.2, "one-shot HSE06": -85.6}, {"member": "n = 6", "note": "It lies on another cut of the crystal than the one that breaks the fewest bonds, on which it ended higher or left its phase. Its cut leaves part of a rumpled layer on each face, so each of its layers here joins parts of two. Like films may lie on either cut, and a difference between them can be mainly due to that. The bare film that its change counts from lies on another cut of the crystal, so that change includes rearranging the film from one cut to the other. Some of its molecules are on no cation, and its levels depend on how those are turned, so they aren't compared.", "r²SCAN+rVV10": -223.7, "r²SCAN": -212.3, "PBEsol": -241.1, "LDA": -408.8, "one-shot HSE06": -144.0}], "agreement": {"margin": 3.0, "all methods": {"on_each_member's_sign": {"agree": 5, "disagree": 1}, "on_each_pair's_order": {"agree": 15, "disagree": 0}}, "r²SCAN against r²SCAN+rVV10": {"on_each_member's_sign": {"agree": 6, "disagree": 0}, "on_each_pair's_order": {"agree": 15, "disagree": 0}, "mean_difference": -21.4, "mean_absolute_difference_as_percent_of_the_mean_size": 16.2, "mean_absolute_difference_in_changes_between_members_as_percent_of_their_mean_size": 13.3}, "PBEsol against r²SCAN+rVV10": {"on_each_member's_sign": {"agree": 5, "disagree": 1}, "on_each_pair's_order": {"agree": 15, "disagree": 0}, "mean_difference": -44.9, "mean_absolute_difference_as_percent_of_the_mean_size": 28.9, "mean_absolute_difference_in_changes_between_members_as_percent_of_their_mean_size": 12.4}, "LDA against r²SCAN+rVV10": {"on_each_member's_sign": {"agree": 5, "disagree": 1}, "on_each_pair's_order": {"agree": 15, "disagree": 0}, "mean_difference": -116.0, "mean_absolute_difference_as_percent_of_the_mean_size": 74.3, "mean_absolute_difference_in_changes_between_members_as_percent_of_their_mean_size": 24.7}, "one-shot HSE06 against r²SCAN+rVV10": {"on_each_member's_sign": {"agree": 6, "disagree": 0}, "on_each_pair's_order": {"agree": 15, "disagree": 0}, "mean_difference": 3.17, "mean_absolute_difference_as_percent_of_the_mean_size": 31.0, "mean_absolute_difference_in_changes_between_members_as_percent_of_their_mean_size": 29.8}}}, {"quantity": "the film's gap, in eV", "methods_and_checks": ["Single points, in VASP unless another code is named, on r²SCAN+rVV10 structures that the learned potential PET-MAD searched, at 0 K with static nuclei. One-shot HSE06 is HSE06's energy and levels on r²SCAN+rVV10's orbitals, without self-consistency. The crystals' ionisation energies in HSE06, one-shot or self-consistent, against 9 from photoemission on oxides and GaN: 7% off on average (our mark is 10%), and 3 are too large in size; the changes between them are 71% off (mark 50%), and 24 of 27 go the right way. This missed our marks. A search with twice the effort, from another seed, found a lower form, by over 0.02 J/m², in 3 of 34 films with an ending or moved ions that keep their phase. The largest gain was 0.09 J/m², or 8% of their mean surface energy. The records give the forms so found, but a film with no such start may have missed as much. With hydrogen on the faces, the levels depend on which of several nearly tied arrangements is lowest. In 33 of our first 94 watered films with several forms, those within 0.1 eV of each other differed by over 0.5 eV in the vacuum's step, and by up to 1.9 eV, or 30% of an ionisation energy. One-shot gaps are wider than self-consistent ones by 10% in TiO2, 32% in CeO2, and within 5% of them in our other compounds that had both."], "members": [{"member": "n = 1", "r²SCAN+rVV10": 4.67, "one-shot HSE06": 5.88}, {"member": "n = 2", "r²SCAN+rVV10": 4.7, "one-shot HSE06": 5.9}, {"member": "n = 3", "r²SCAN+rVV10": 4.72, "one-shot HSE06": 5.92}, {"member": "n = 4", "r²SCAN+rVV10": 4.71, "one-shot HSE06": 5.91}, {"member": "n = 5", "note": "Some of its molecules are on no cation, and its levels depend on how those are turned, so they aren't compared."}, {"member": "n = 6", "note": "It lies on another cut of the crystal than the one that breaks the fewest bonds, on which it ended higher or left its phase. Its cut leaves part of a rumpled layer on each face, so each of its layers here joins parts of two. Like films may lie on either cut, and a difference between them can be mainly due to that. The bare film that its change counts from lies on another cut of the crystal, so that change includes rearranging the film from one cut to the other. Some of its molecules are on no cation, and its levels depend on how those are turned, so they aren't compared."}], "agreement": {"margin": 0.05, "one-shot HSE06 against r²SCAN+rVV10": {"on_each_member's_sign": {"agree": 4, "disagree": 0}, "on_each_pair's_order": {"agree": 0, "disagree": 0, "too_close_to_tell": 6}, "mean_difference": 1.2, "mean_absolute_difference_as_percent_of_the_mean_size": 25.6, "mean_absolute_difference_in_changes_between_members_as_percent_of_their_mean_size": null}}}, {"quantity": "the crystal's ionisation energy through the film's faces, as their mean, in eV", "methods_and_checks": ["Single points, in VASP unless another code is named, on r²SCAN+rVV10 structures that the learned potential PET-MAD searched, at 0 K with static nuclei. One-shot HSE06 is HSE06's energy and levels on r²SCAN+rVV10's orbitals, without self-consistency. The crystals' ionisation energies in HSE06, one-shot or self-consistent, against 9 from photoemission on oxides and GaN: 7% off on average (our mark is 10%), and 3 are too large in size; the changes between them are 71% off (mark 50%), and 24 of 27 go the right way. This missed our marks. A search with twice the effort, from another seed, found a lower form, by over 0.02 J/m², in 3 of 34 films with an ending or moved ions that keep their phase. The largest gain was 0.09 J/m², or 8% of their mean surface energy. The records give the forms so found, but a film with no such start may have missed as much. With hydrogen on the faces, the levels depend on which of several nearly tied arrangements is lowest. In 33 of our first 94 watered films with several forms, those within 0.1 eV of each other differed by over 0.5 eV in the vacuum's step, and by up to 1.9 eV, or 30% of an ionisation energy. One-shot gaps are wider than self-consistent ones by 10% in TiO2, 32% in CeO2, and within 5% of them in our other compounds that had both."], "members": [{"member": "n = 1", "r²SCAN+rVV10": 7.12, "one-shot HSE06": 7.86}, {"member": "n = 2", "r²SCAN+rVV10": 6.87, "one-shot HSE06": 7.6}, {"member": "n = 3", "r²SCAN+rVV10": 6.67, "one-shot HSE06": 7.41}, {"member": "n = 4", "r²SCAN+rVV10": 6.3, "one-shot HSE06": 7.04}, {"member": "n = 5", "note": "Some of its molecules are on no cation, and its levels depend on how those are turned, so they aren't compared."}, {"member": "n = 6", "note": "It lies on another cut of the crystal than the one that breaks the fewest bonds, on which it ended higher or left its phase. Its cut leaves part of a rumpled layer on each face, so each of its layers here joins parts of two. Like films may lie on either cut, and a difference between them can be mainly due to that. The bare film that its change counts from lies on another cut of the crystal, so that change includes rearranging the film from one cut to the other. Some of its molecules are on no cation, and its levels depend on how those are turned, so they aren't compared."}], "agreement": {"margin": 0.05, "one-shot HSE06 against r²SCAN+rVV10": {"on_each_member's_sign": {"agree": 4, "disagree": 0}, "on_each_pair's_order": {"agree": 6, "disagree": 0}, "mean_difference": 0.738, "mean_absolute_difference_as_percent_of_the_mean_size": 10.9, "mean_absolute_difference_in_changes_between_members_as_percent_of_their_mean_size": 1.1}}}, {"quantity": "the energy of the change from the bare film, against free H2O at 0 K, in eV for each (H2O taken up)", "methods_and_checks": ["Single points, in VASP unless another code is named, on r²SCAN+rVV10 structures that the learned potential PET-MAD searched, at 0 K with static nuclei. One-shot HSE06 is HSE06's energy and levels on r²SCAN+rVV10's orbitals, without self-consistency. r²SCAN+rVV10's adsorption energies of water, with no vibrations, against 10 heats measured on oxides' powders: 39% off on average (our mark is 25%), and 10 are too large in size; the changes between them are 59% off (mark 50%), and 26 of 33 go the right way. This missed our marks. r²SCAN+rVV10's adsorption energies of water and ammonia, with no vibrations, against 6 from thermal desorption off single faces of TiO2 and MgO: 24% off on average (our mark is 25%), and 5 are too large in size; the changes between them are 40% off (mark 50%), and 6 of 6 go the right way. This met our marks. r²SCAN+rVV10's surface energies with water, against 7 measured on powders: 62% off on average (our mark is 25%), and 0 are too large in size; the changes between them are 92% off (mark 50%), and 13 of 17 go the right way. This missed our marks. A search with twice the effort, from another seed, found a lower form, by over 0.02 J/m², in 3 of 34 films with an ending or moved ions that keep their phase. The largest gain was 0.09 J/m², or 8% of their mean surface energy. The records give the forms so found, but a film with no such start may have missed as much."], "members": [{"member": "n = 1", "r²SCAN+rVV10": -1.896, "r²SCAN": -1.754, "PBEsol": -1.723, "LDA": -2.139, "one-shot HSE06": -1.562}, {"member": "n = 2", "r²SCAN+rVV10": -1.839, "r²SCAN": -1.684, "PBEsol": -1.675, "LDA": -2.111, "one-shot HSE06": -1.484}, {"member": "n = 3", "r²SCAN+rVV10": -1.621, "r²SCAN": -1.465, "PBEsol": -1.445, "LDA": -1.875, "one-shot HSE06": -1.27}, {"member": "n = 4", "r²SCAN+rVV10": -1.43, "r²SCAN": -1.272, "PBEsol": -1.243, "LDA": -1.651, "one-shot HSE06": -1.073}, {"member": "n = 5", "note": "Some of its molecules are on no cation, and its levels depend on how those are turned, so they aren't compared.", "r²SCAN+rVV10": -1.314, "r²SCAN": -1.167, "PBEsol": -1.176, "LDA": -1.584, "one-shot HSE06": -0.991}, {"member": "n = 6", "note": "It lies on another cut of the crystal than the one that breaks the fewest bonds, on which it ended higher or left its phase. Its cut leaves part of a rumpled layer on each face, so each of its layers here joins parts of two. Like films may lie on either cut, and a difference between them can be mainly due to that. The bare film that its change counts from lies on another cut of the crystal, so that change includes rearranging the film from one cut to the other. Some of its molecules are on no cation, and its levels depend on how those are turned, so they aren't compared.", "r²SCAN+rVV10": -1.247, "r²SCAN": -1.106, "PBEsol": -1.11, "LDA": -1.512, "one-shot HSE06": -0.923}], "agreement": {"margin": 0.03, "all methods": {"on_each_member's_sign": {"agree": 6, "disagree": 0}, "on_each_pair's_order": {"agree": 14, "disagree": 0, "too_close_to_tell": 1}}, "r²SCAN against r²SCAN+rVV10": {"on_each_member's_sign": {"agree": 6, "disagree": 0}, "on_each_pair's_order": {"agree": 15, "disagree": 0}, "mean_difference": 0.15, "mean_absolute_difference_as_percent_of_the_mean_size": 9.6, "mean_absolute_difference_in_changes_between_members_as_percent_of_their_mean_size": 2.7}, "PBEsol against r²SCAN+rVV10": {"on_each_member's_sign": {"agree": 6, "disagree": 0}, "on_each_pair's_order": {"agree": 15, "disagree": 0}, "mean_difference": 0.162, "mean_absolute_difference_as_percent_of_the_mean_size": 10.4, "mean_absolute_difference_in_changes_between_members_as_percent_of_their_mean_size": 7.4}, "LDA against r²SCAN+rVV10": {"on_each_member's_sign": {"agree": 6, "disagree": 0}, "on_each_pair's_order": {"agree": 14, "disagree": 0, "too_close_to_tell": 1}, "mean_difference": -0.254, "mean_absolute_difference_as_percent_of_the_mean_size": 16.3, "mean_absolute_difference_in_changes_between_members_as_percent_of_their_mean_size": 6.9}, "one-shot HSE06 against r²SCAN+rVV10": {"on_each_member's_sign": {"agree": 6, "disagree": 0}, "on_each_pair's_order": {"agree": 15, "disagree": 0}, "mean_difference": 0.341, "mean_absolute_difference_as_percent_of_the_mean_size": 21.9, "mean_absolute_difference_in_changes_between_members_as_percent_of_their_mean_size": 5.6}}}, {"quantity": "the mean surface stress, in N/m", "methods_and_checks": ["Single points, in VASP unless another code is named, on r²SCAN+rVV10 structures that the learned potential PET-MAD searched, at 0 K with static nuclei. One-shot HSE06 is HSE06's energy and levels on r²SCAN+rVV10's orbitals, without self-consistency. It hasn't been checked against measurements. A search with twice the effort, from another seed, found a lower form, by over 0.02 J/m², in 3 of 34 films with an ending or moved ions that keep their phase. The largest gain was 0.09 J/m², or 8% of their mean surface energy. The records give the forms so found, but a film with no such start may have missed as much."], "members": [{"member": "n = 1", "r²SCAN+rVV10": 2.98}, {"member": "n = 2", "r²SCAN+rVV10": 2.48}, {"member": "n = 3", "r²SCAN+rVV10": 0.81}, {"member": "n = 4", "r²SCAN+rVV10": 0.33}, {"member": "n = 5", "note": "Some of its molecules are on no cation, and its levels depend on how those are turned, so they aren't compared.", "r²SCAN+rVV10": -0.44}, {"member": "n = 6", "note": "It lies on another cut of the crystal than the one that breaks the fewest bonds, on which it ended higher or left its phase. Its cut leaves part of a rumpled layer on each face, so each of its layers here joins parts of two. Like films may lie on either cut, and a difference between them can be mainly due to that. The bare film that its change counts from lies on another cut of the crystal, so that change includes rearranging the film from one cut to the other. Some of its molecules are on no cation, and its levels depend on how those are turned, so they aren't compared.", "r²SCAN+rVV10": -0.66}]}]}